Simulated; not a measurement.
{"formula": "BaCaLa2", "space_group": "P4mm", "property": "relaxed structure and formation energy", "method": {"name": "r²SCAN", "program": "dft", "known_error": "On alloys and other crystals with few anions or none in our tests, it missed measured formation enthalpies by 0.05 eV per atom and volumes by 1.5% on average. Its competing phases and elements may have used any of our builds. Put on one zero, their energies agreed within 0.13 meV per atom in nine of ten, but about one magnetic run in fifty ended in another state."}, "notes": ["A learned potential took the relaxation's first steps, and DFT finished it. No distortion of lower symmetry was looked for, except any that an order of spins or orbitals brings, so the crystal may be unstable against one.", "The hull is built from a list of measured and predicted phases of these elements, in the same method. Most of those were relaxed by a learned potential and then loosely by DFT, which in a few left the potential's cell as it was.", "The states at the Fermi level are averaged over about 0.1 eV.", "A label such as La1 counts that element's sites, in the structure's order.", "Our list of phases has no other structure of this formula, so none was compared.", "r²SCAN can give a metal moments that are too large, or that the real one lacks, and can choose the wrong order."], "caution": "Some of these results are doubtful; see the notes after them.", "values": {"formation_energy_eV_per_atom": 0.059, "energy_above_hull_meV_per_atom": 59, "cohesive_energy_eV_per_atom": 2.94, "band_gap_eV": 0.0, "states_at_fermi_level_per_eV_per_atom": 1.15, "unenhanced_sommerfeld_coefficient_mJ_per_K2_per_mol_of_atoms": 2.71, "density_g_per_cm3": 4.21, "volume_Å3_per_atom": 44.9, "magnetic_order": "antiferromagnetic", "kind_of_order_is_decided_in_this_method": false, "net_moment_μB_per_formula_unit": 0.0, "dimensions_of_bonding": 3, "is_polar": true, "nearest_neighbours_Å": {"La–La": 3.67, "Ba–Ba": 3.92, "Ca–Ca": 3.92}, "neighbours": {"Ba": "4 Ba at 3.92 Å, 4 La at 4.20 Å and 4 Ca at 4.35 Å [cuboctahedron]", "Ca": "4 Ca at 3.92 Å, 4 La at 3.94 Å and 4 Ba at 4.35 Å [cuboctahedron]", "La1": "8 La (4 at 3.67 and 4 at 3.92 Å) and 4 Ca at 3.94 Å [cuboctahedron]", "La2": "8 La (4 at 3.67 and 4 at 3.92 Å) and 4 Ba at 4.20 Å [cuboctahedron]"}, "lowest_mixture_of_other_formulas": [{"formula": "La", "share_of_atoms": 0.5}, {"formula": "Ba", "share_of_atoms": 0.25}, {"formula": "Ca", "share_of_atoms": 0.25}], "energy_above_that_mixture_meV_per_atom": 59}, "structure": {"cell": {"a": 3.918, "c": 11.7}, "sites": [["Ba", "1a", 0, 0, 0], ["Ca", "1b", 0.5, 0.5, 0.2863], ["La", "1a", 0, 0, 0.5254], ["La", "1b", 0.5, 0.5, 0.7306]], "relaxed_in": "r²SCAN", "before_relaxation": {"source": "a calculated one from the Alexandria database", "space_group": "P4mm", "cell": {"a": 3.894, "c": 11.486}, "sites": [["Ba", "1a", 0, 0, 0], ["Ca", "1b", 0.5, 0.5, 0.2829], ["La", "1a", 0, 0, 0.523], ["La", "1b", 0.5, 0.5, 0.7277]]}}, "notes_on_the_results": {"notes": ["The formation energy is relative to bcc Ba, fcc Ca and double hcp La.", "The magnetic order is undecided, since the lowest states are too close to rank with confidence."]}, "run_times": {"relaxation_and_ground_state": ["The learned potential PET-MAD, first guess at the structure, which DFT may not use (4 atoms): 10 s on 4 vCPUs (AMD EPYC).", "r²SCAN single point, 8 runs: from 8 s (4 atoms, 256 k-points, light settings) to 88 s (8 atoms, 128 k-points, spin-polarised, light settings) on 4 vCPUs (AMD EPYC), summing to 5.9 min.", "r²SCAN single point (16 atoms, 64 k-points, spin-polarised, light settings): 58 s on 16 vCPUs (AMD EPYC).", "r²SCAN relaxation (4 atoms, 256 k-points, spin-polarised, 9 steps): 1.8 min on 4 vCPUs (AMD EPYC).", "r²SCAN relaxation, 3 runs (spin-polarised): from 69 s (8 atoms, 98 k-points, 6 steps) to 2.0 min (8 atoms, 576 k-points, 5 steps) on 16 vCPUs (AMD EPYC), summing to 4.5 min.", "r²SCAN single point with band energies (8 atoms, 576 k-points, bands at 77 k-points, spin-polarised): 79 s on 16 vCPUs (AMD EPYC).", "Together these used 2.3 vCPU-hours."]}}